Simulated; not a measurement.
{"formula": "RuAl2", "space_group": "Fddd", "property": "Seebeck coefficient against doping and temperature", "of": {"carriers": "holes"}, "method": {"name": "Boltzmann equation at a constant relaxation time, on r²SCAN's bands with spin–orbit coupling", "program": "The DFT code and BoltzTraP2 26.3.1", "known_error": "In our tests on 18 doped crystals with gaps under 1 eV in r²SCAN, it missed 76 measured coefficients by 24 μV/K in the median, and nine in ten by under 100."}, "notes": ["BoltzTraP2 interpolated the bands from 350 k-points that symmetry leaves distinct, and misses further points near the edges by about 1 meV.", "In an intermetallic compound of a transition metal, HSE06 can make the gap far too wide.", "The undoped values hang on the gap, and the coefficient above all on the assumption that electrons and holes have the same relaxation time.", "Each mass is that of one parabolic band with as many holes and the same conductivity or Seebeck coefficient. Those are of the holes alone, and count the undoped crystal's own among them.", "The values without an axis are for grains of all orientations side by side.", "While one sign of carrier conducts, the coefficient depends on how the relaxation time changes with energy, and not on its length. The second set of values has scattering in proportion to the density of states, which in doped crystals missed measurements by more, nearly always falling short, and sometimes had the wrong sign.", "Doping only moves the Fermi level in the static crystal's bands, which is crude at 10²¹ per cm³. Phonon drag and polarons are left out, and whether the crystal can be so doped or so heated isn't calculated.", "The remaining notes are on the crystal's structure and ground state.", "In an intermetallic compound, boride, carbide or silicide of a transition metal, the gap in r²SCAN can be too wide as well as too narrow."], "caution": "Some of these results are doubtful; see the notes after them.", "structure": {"origin_choice": 2, "cell": {"a": 4.706, "b": 7.979, "c": 8.783}, "sites": [["Ru", "8a", 0.125, 0.125, 0.125], ["Al", "16f", 0.125, 0.454, 0.125]], "relaxed_in": "r²SCAN", "starting_structure": "a calculated one from the Materials Project"}, "values": {"net_doping_per_cm3": [1e+18, 1e+19, 1e+20, 1e+21], "seebeck_coefficient_microvolt_per_K": {"300 K": [253, 141, 39, null], "600 K": [116, 146, 75, null], "900 K": [76, 93, 105, null]}, "seebeck_coefficient_with_scattering_by_density_of_states_microvolt_per_K": {"300 K": [243, 102, 17, null], "600 K": [169, 140, 35, null], "900 K": [130, 122, 54, null]}, "seebeck_coefficient_by_axis_microvolt_per_K": {"a": {"300 K": [279, 141, 38, null], "600 K": [183, 175, 75, null], "900 K": [148, 149, 107, null]}, "b": {"300 K": [247, 142, 39, null], "600 K": [92, 136, 77, null], "900 K": [49, 71, 108, null]}, "c": {"300 K": [163, 141, 40, null], "600 K": [-42, 63, 74, null], "900 K": [-80, -42, 88, null]}}, "conductivity_over_relaxation_time_1e18_per_ohm_m_s": {"300 K": [0.18, 1.2, 9.9, null], "600 K": [1.3, 1.8, 9.6, null], "900 K": [3.5, 3.8, 9.4, null]}, "conductivity_over_relaxation_time_by_axis_1e18_per_ohm_m_s": {"a": {"300 K": [0.31, 2.2, 18, null], "600 K": [2.1, 3.0, 17, null], "900 K": [5.6, 6.2, 17, null]}, "b": {"300 K": [0.14, 0.95, 7.9, null], "600 K": [1.0, 1.4, 7.7, null], "900 K": [3.0, 3.2, 7.6, null]}, "c": {"300 K": [0.081, 0.51, 4.3, null], "600 K": [0.72, 0.85, 4.1, null], "900 K": [2.1, 2.1, 4.1, null]}}, "undoped_seebeck_coefficient_microvolt_per_K": {"300 K": 202, "600 K": 110, "900 K": 74}, "undoped_seebeck_coefficient_with_scattering_by_density_of_states_microvolt_per_K": {"300 K": 291, "600 K": 172, "900 K": 131}, "undoped_seebeck_coefficient_by_axis_microvolt_per_K": {"a": {"300 K": 290, "600 K": 183, "900 K": 148}, "b": {"300 K": 183, "600 K": 84, "900 K": 46}, "c": {"300 K": -20, "600 K": -56, "900 K": -84}}, "undoped_conductivity_over_relaxation_time_1e18_per_ohm_m_s": {"300 K": 0.1, "600 K": 1.2, "900 K": 3.5}, "undoped_conductivity_over_relaxation_time_by_axis_1e18_per_ohm_m_s": {"a": {"300 K": 0.17, "600 K": 2.0, "900 K": 5.5}, "b": {"300 K": 0.084, "600 K": 1.0, "900 K": 2.9}, "c": {"300 K": 0.06, "600 K": 0.71, "900 K": 2.1}}, "undoped_carriers_of_each_sign_per_cm3": {"300 K": 7.2e+17, "600 K": 9.1e+18, "900 K": 2.9e+19}, "fermi_level_below_the_valence_band_top_eV": {"300 K": [-0.02, 0.05, 0.27, null], "600 K": [0.01, 0.04, 0.26, null], "900 K": [0.07, 0.08, 0.24, null]}, "conductivity_mass_in_electron_masses": {"300 K": [0.23, 0.23, 0.28, null], "600 K": [0.25, 0.25, 0.29, null], "900 K": [0.28, 0.28, 0.31, null]}, "seebeck_mass_in_electron_masses": {"300 K": [0.26, 0.26, 0.28, null], "600 K": [0.27, 0.27, 0.28, null], "900 K": [0.28, 0.28, 0.3, null]}, "highest_power_factor_over_relaxation_time_1e10_W_per_m_K2_s": {"300 K": 2.4, "600 K": 6.1, "900 K": 13}, "doping_at_that_power_factor_per_cm3": {"300 K": 1e+19, "600 K": 4e+19, "900 K": 4e+20}, "seebeck_coefficient_at_that_power_factor_microvolt_per_K": {"300 K": 129, "600 K": 113, "900 K": 72}, "with_a_coefficient_of_at_least_100_microvolt_per_K": {"highest_power_factor_over_relaxation_time_1e10_W_per_m_K2_s": {"900 K": 10}, "doping_at_that_power_factor_per_cm3": {"900 K": 1e+20}, "seebeck_coefficient_at_that_power_factor_microvolt_per_K": {"900 K": 101}}, "gap_of_these_bands_eV": 0.16}, "ground_state": {"method": "r²SCAN", "program": "dft", "energy_above_hull_meV_per_atom": 0, "magnetic_order": "none"}, "notes_on_the_results": {"notes": ["The undoped crystal's own electrons and holes change the coefficient by 10 μV/K or more up to 10¹⁸ per cm³ at 300 K, up to 10¹⁹ at 600 K and up to 10¹⁹ at 900 K, and the second set's often at heavier doping and lower temperature too. Those values hang on the gap, and on giving electrons and holes the same relaxation time. HSE06 gives these bands a gap of 0.58 eV.", "The bands have a gap of 0.16 eV, against a gap of 0.17 eV without spin–orbit coupling.", "Within 0.3 eV of their top, the valence bands have maxima at Γ (one valley).", "A null Seebeck coefficient at one doping is where the Fermi level would lie over 0.5 eV beyond the gap, which wasn't calculated.", "The highest power factor is sought among the dopings of 10¹⁷ to 10²¹ per cm³ that give the coefficient the carriers' own sign, and leave the Fermi level within 0.5 eV of the gap. At 900 K it is still rising at one of those limits. At 900 K its coefficient is under 100 μV/K in size, so the carriers' own conduction of heat would leave a poor thermoelectric."]}, "run_times": {"this_property": ["r²SCAN+SOC single point with band energies, 3 runs (6 atoms, 240 k-points): from 8 s (bands at 26 k-points) to 28 s (bands at 269 k-points) on 16 vCPUs, summing to 50 s.", "BoltzTraP2, band interpolation and Boltzmann transport (6 atoms, 4 bands, 350 irreducible k-points): 8 s on 4 vCPUs (AMD EPYC).", "BoltzTraP2, band interpolation and search for valleys (6 atoms, 4 bands, 350 irreducible k-points): 6 s on 4 vCPUs (AMD EPYC).", "Together these used 14 vCPU-minutes."]}}